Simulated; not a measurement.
{"material": "amorphous Sn₆₈Al₁₈In₁₄ oxide", "family": "amorphous oxide semiconductors", "design": {"base": "Sn", "second": "Al", "second_percent": 18, "third": "In", "third_percent": 14, "fourth": null, "fourth_percent": 0}, "nominal_atomic_percent": {"Al": 6.34, "In": 4.93, "O": 64.79, "Sn": 23.94}, "method": "One cell of this glass, which learned potentials quenched from the melt and DFT then relaxed. One cell's values scatter about the glass's. Springs kept the hot anions from pairing. So fast a quench leaves more disorder than a real glass has, and the composition may really crystallise or unmix. VASP then calculated the cells in r²SCAN+rVV10 at one k-point, without spin. A cell counts as relaxed if no force is over 0.15 eV/Å. A learned potential proposes how the ions follow a strain or a field, and directions in which it slides are pinned. That can leave one cell's modulus a fifth too high. The moduli are Voigt's averages, an upper bound. Neighbours are counted within 1.32 times the cation's usual distance to its three nearest anions, and their means are over the cations. The mean bond length averages each kind of bond's median. The formation energy is from the elements' crystals and molecules, whose runs had their own cutoff and k-meshes, with no correction. The electrons' responses are plain r²SCAN's. ε∞ is from our DFT code, by perturbation theory on a 3×3×3 mesh, with the cells as VASP had relaxed them. The ions' part of κ is VASP's, with Born charges from a finite field at one k-point. The spectrum is VASP's, of independent electrons on a 3×3×3 mesh, with the empty bands raised by HSE06's shift. Tauc's line is fitted where α is 30,000 to 200,000 per cm, and no gap is given where it ends well below the cells' lowest transitions. The index is at 633 nm, from our DFT code's ε∞, with that spectrum's dispersion.", "check_against_measurements": {"summary": "Against measurements on dense films and bulk glasses of oxides and oxynitrides, this method's mean error, and its root-mean-square error in a change, were: density 1% low and 5% (45 cases); Young's modulus 18% low and 21% (29 cases); index 1% high and 3% (34 cases); dielectric constant κ 3% low and 37% (76 cases); Tauc gap 13% low and 23% (31 cases, and 1 with no value). Over amorphous materials of all sorts, they were 1% high and 2% for 50 bond lengths, and 1% high and 13% for 53 coordination numbers. No formation energy or thermal conductivity was compared. Those cases had ε∞ from VASP's finite field at one k-point, so the index and κ with our DFT code's ε∞ haven't been compared with measurements.", "properties": {"density": {"bar": "met", "least_change_taken_as_resolved": "12%"}, "Young's modulus": {"bar": "missed, with an error in a change of 21% (23% among films), against a bar of 11% and 64% for predicting no change", "least_change_taken_as_resolved": "26%"}, "refractive index": {"bar": "missed, with an error in a change of 4.1% among films, against a bar of 3.5% and 19% for predicting no change", "least_change_taken_as_resolved": "7%"}, "dielectric constant κ": {"bar": "missed, with an error in a change of 37% (45% among films), against a bar of 15% and 90% for predicting no change", "least_change_taken_as_resolved": "57%"}, "mean bond length": {"bar": "missed, with an error in a change of 2.7% among films, against a bar of 2% and 22% for predicting no change", "least_change_taken_as_resolved": "4%"}, "mean coordination number": {"bar": "missed, with an error in a change of 13% (15% among films), against a bar of 10% and 69% for predicting no change", "least_change_taken_as_resolved": "17%"}}}, "atoms_in_the_cell": {"Al": 7, "In": 5, "O": 66, "Sn": 24}, "density_g_per_cm3": 6.221, "youngs_modulus_gpa": 141.205, "mean_coordination": 5.694, "mean_bond_length_angstrom": 2.044, "formation_energy_ev_per_atom": -2.005, "static_dielectric_constant": 13.476, "refractive_index": 2.09, "bulk_modulus_gpa": 130.083, "shear_modulus_gpa": 53.524, "electronic_dielectric_constant": 4.155, "hse06_gap_between_levels_at_gamma_ev": 2.004, "failures": [], "structure_from_the_learned_potential": {"cubic_cell_side_angstrom": 10.769, "positions_angstrom": {"Al": [[1.954, 7.346, 10.428], [3.195, 4.332, 5.154], [10.482, 10.688, 2.663], [2.2, 9.585, 1.496], [7.501, 0.368, 7.807], [0.299, 1.167, 0.216], [5.316, 4.871, 2.834]], "In": [[9.543, 2.651, 8.19], [0.424, 6.025, 3.591], [4.887, 7.944, 1.756], [5.038, 7.032, 5.25], [3.078, 2.587, 0.88]], "O": [[10.17, 0.222, 4.41], [8.86, 1.128, 6.89], [6.493, 9.23, 2.274], [3.806, 9.8, 2.302], [7.144, 4.642, 3.045], [0.057, 7.884, 7.163], [0.915, 0.321, 9.312], [4.236, 4.192, 1.53], [9.531, 1.996, 10.232], [8.569, 4.32, 0.634], [9.658, 3.109, 4.392], [6.661, 5.701, 5.76], [2.619, 7.243, 8.62], [7.19, 2.76, 5.021], [8.88, 10.079, 8.857], [7.374, 0.266, 0.502], [2.729, 9.089, 10.596], [10.629, 1.626, 2.079], [9.685, 5.818, 5.193], [8.565, 4.201, 7.006], [1.439, 1.476, 4.837], [8.228, 6.53, 8.256], [10.43, 10.286, 0.868], [3.385, 8.441, 5.779], [9.723, 8.989, 2.965], [5.659, 3.538, 7.272], [7.796, 7.022, 3.421], [2.64, 2.223, 2.836], [3.514, 3.877, 9.496], [7.146, 1.761, 8.914], [9.963, 6.325, 1.679], [7.718, 0.247, 3.649], [4.981, 1.097, 3.749], [0.245, 8.05, 9.907], [1.598, 4.458, 4.483], [3.52, 0.245, 5.704], [3.492, 5.776, 6.072], [0.822, 10.282, 6.781], [5.571, 8.614, 10.569], [0.556, 4.366, 2.243], [6.554, 2.346, 1.764], [3.32, 1.487, 8.264], [2.08, 0.608, 0.739], [6.461, 9.886, 8.425], [5.439, 7.825, 7.25], [6.042, 0.746, 6.578], [3.804, 9.688, 8.29], [3.709, 6.832, 0.138], [8.319, 7.907, 0.4], [4.72, 3.993, 4.279], [4.628, 6.496, 3.279], [1.075, 5.459, 7.262], [6.036, 6.046, 1.181], [5.433, 6.012, 8.982], [6.189, 3.728, 10.053], [1.148, 2.933, 10.64], [1.403, 7.885, 1.476], [4.477, 1.351, 10.513], [8.724, 9.024, 5.653], [1.408, 10.141, 3.045], [5.906, 8.97, 4.908], [1.373, 5.587, 10.414], [3.387, 2.842, 6.079], [10.247, 4.496, 9.079], [0.858, 2.691, 7.635], [1.056, 7.606, 4.78]], "Sn": [[10.204, 8.283, 1.039], [2.045, 1.331, 6.696], [4.517, 7.887, 9.026], [2.126, 7.162, 6.634], [5.279, 2.335, 5.435], [7.371, 9.376, 10.141], [8.101, 4.608, 4.818], [9.855, 5.939, 7.311], [7.928, 6.04, 1.697], [2.991, 0.087, 9.708], [4.783, 5.127, 10.634], [10.563, 4.536, 0.416], [8.688, 1.425, 4.924], [10.64, 9.176, 5.264], [3.025, 0.42, 3.738], [7.635, 2.383, 0.113], [6.773, 5.26, 7.701], [4.931, 9.718, 6.556], [7.707, 8.915, 3.932], [5.099, 2.439, 8.856], [6.244, 0.459, 2.259], [1.586, 4.21, 8.849], [10.739, 9.49, 8.522], [0.77, 2.816, 3.501]]}}, "structure_relaxed_by_dft": {"cubic_cell_side_angstrom": 10.761, "positions_angstrom": {"Al": [[1.953, 7.335, 10.423], [3.188, 4.331, 5.162], [10.467, 10.686, 2.66], [2.19, 9.575, 1.501], [7.491, 0.377, 7.785], [0.296, 1.165, 0.212], [5.312, 4.868, 2.837]], "In": [[9.534, 2.644, 8.181], [0.421, 6.019, 3.587], [4.876, 7.942, 1.748], [5.026, 7.031, 5.244], [3.072, 2.586, 0.884]], "O": [[10.155, 0.231, 4.405], [8.851, 1.13, 6.873], [6.488, 9.214, 2.272], [3.802, 9.801, 2.303], [7.137, 4.644, 3.036], [0.055, 7.87, 7.165], [0.919, 0.311, 9.301], [4.241, 4.181, 1.535], [9.526, 1.986, 10.226], [8.564, 4.307, 0.632], [9.647, 3.116, 4.375], [6.654, 5.7, 5.75], [2.617, 7.233, 8.616], [7.181, 2.77, 5.013], [8.873, 10.076, 8.844], [7.358, 0.258, 0.493], [2.733, 9.075, 10.599], [10.618, 1.627, 2.075], [9.682, 5.819, 5.189], [8.56, 4.199, 6.999], [1.438, 1.475, 4.837], [8.222, 6.547, 8.241], [10.43, 10.274, 0.869], [3.371, 8.445, 5.776], [9.71, 8.989, 2.96], [5.657, 3.544, 7.272], [7.806, 7.012, 3.413], [2.636, 2.22, 2.836], [3.517, 3.878, 9.482], [7.141, 1.757, 8.905], [9.956, 6.313, 1.667], [7.701, 0.245, 3.648], [4.975, 1.105, 3.747], [0.247, 8.046, 9.9], [1.594, 4.457, 4.487], [3.519, 0.242, 5.709], [3.486, 5.775, 6.074], [0.819, 10.272, 6.768], [5.562, 8.614, 10.554], [0.57, 4.361, 2.23], [6.593, 2.338, 1.796], [3.32, 1.486, 8.271], [2.071, 0.603, 0.739], [6.455, 9.874, 8.394], [5.433, 7.806, 7.244], [6.034, 0.755, 6.574], [3.801, 9.68, 8.29], [3.699, 6.815, 0.146], [8.308, 7.891, 0.386], [4.71, 4.001, 4.283], [4.632, 6.499, 3.272], [1.079, 5.443, 7.251], [6.03, 6.049, 1.173], [5.443, 6.01, 8.983], [6.18, 3.71, 10.064], [1.148, 2.923, 10.623], [1.396, 7.88, 1.479], [4.485, 1.337, 10.519], [8.728, 9.003, 5.653], [1.401, 10.131, 3.054], [5.909, 8.971, 4.911], [1.373, 5.581, 10.403], [3.382, 2.84, 6.085], [10.231, 4.498, 9.071], [0.857, 2.68, 7.636], [1.055, 7.599, 4.771]], "Sn": [[10.187, 8.272, 1.036], [2.044, 1.323, 6.698], [4.511, 7.874, 9.019], [2.119, 7.16, 6.63], [5.276, 2.342, 5.432], [7.362, 9.365, 10.116], [8.097, 4.615, 4.807], [9.852, 5.932, 7.308], [7.92, 6.035, 1.683], [2.991, 0.082, 9.709], [4.78, 5.118, 10.628], [10.557, 4.529, 0.412], [8.67, 1.436, 4.909], [10.64, 9.179, 5.237], [3.023, 0.424, 3.743], [7.63, 2.375, 0.118], [6.769, 5.267, 7.688], [4.932, 9.709, 6.56], [7.7, 8.902, 3.934], [5.099, 2.434, 8.848], [6.231, 0.451, 2.257], [1.589, 4.202, 8.838], [10.727, 9.479, 8.507], [0.768, 2.82, 3.503]]}}, "run_times": ["melt and quench on the learned potential PET-MAD-S 1.6, 6 runs (97 to 102 atoms): 4,789 to 7,122 s each on 4 vCPUs (Intel Xeon).", "r²SCAN response to a field in our DFT code, 4 runs (97 to 102 atoms): 25 to 28 s each on one H100."]}